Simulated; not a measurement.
{"formula": "BaPtSi3", "space_group": "I4mm", "property": "phonon-limited electrical resistivity", "method": {"name": "Harmonic phonons and their coupling to the electrons by linear response in PBEsol, with spin–orbit coupling, and then the Boltzmann equation, whose result our own script scales to the converged plasma energy", "program": "dft", "known_error": "In our tests on 16 heavy metals it gave 0.6 to 1.3 times the measured resistivities, and typically 0.85 times."}, "notes": ["The mesh of phonons stands for a supercell 12 Å wide. The electrons' smearing of 0.4 eV, with which the phonons were calculated, can hide a weak charge-density wave. For the sums over the Fermi surface, the phonons and their coupling were interpolated onto a much denser mesh.", "The resistivity that is given without an axis is the inverse of the conductivity's mean over directions, the mean free path is a mean too, and the plasma energy a root mean square.", "In our tests on 19 superconductors, which were without spin–orbit coupling, λ in PBEsol missed the value inferred from experiment by a factor of 1.4 on average.", "It's in PBEsol since we don't run r²SCAN's linear response with spin–orbit coupling."], "caution": "Some of these results are doubtful; see the notes after them.", "structure": {"cell": {"a": 4.423, "c": 10.081}, "sites": [["Ba", "2a", 0, 0, 0], ["Pt", "2a", 0, 0, 0.3513], ["Si", "2a", 0, 0, 0.6074], ["Si", "4b", 0, 0.5, 0.2444]], "relaxed_in": "r²SCAN", "starting_structure": "a calculated one from the Materials Project"}, "values": {"resistivity_300K_microohm_cm": 25, "resistivity_by_axis_300K_microohm_cm": {"a": 22, "c": 34}, "resistivity_rise_300K_percent_per_K": 0.39, "resistivity_77K_microohm_cm": 2.9, "resistivity_of_8nm_wire_along_best_of_three_axes_300K_microohm_cm": 40, "current_weighted_mean_free_path_300K_nm": 7.4, "drude_lifetime_300K_fs": 10, "electronic_thermal_conductivity_by_wiedemann_franz_300K_W_per_m_K": 29, "plasma_energy_eV": 4.3, "plasma_energy_by_axis_eV": {"a": 4.7, "c": 3.6}, "root_mean_square_fermi_speed_1e6_m_per_s": 0.63, "states_of_both_spins_at_fermi_level_per_eV_per_atom": 0.34, "electron_phonon_coupling_lambda": 0.46, "transport_electron_phonon_coupling": 0.44, "phonon_energy_below_which_half_of_the_transport_coupling_lies_meV": 25, "phonon_energy_below_which_half_of_the_resistivity_at_77K_lies_meV": 14}, "measured": ["Measured: electron–phonon coupling constant 0.5 (BaNiSn3 type, by McMillan's formula, assuming mu* = 0.13).", "Measured: electron–phonon coupling constant 0.5 (BaNiSn3 type)."], "ground_state": {"method": "r²SCAN", "program": "dft", "energy_above_hull_meV_per_atom": 14, "magnetic_order": "none"}, "notes_on_the_results": {"notes": ["The values aren't for the structure given, but for the one to which it relaxes again in PBEsol without spin–orbit coupling, where its volume is 2.8% smaller.", "In μΩ cm, the resistivity is 1207 times the transport coupling, λ_tr, over the square of the plasma energy in eV, times 0.92 for how fully 300 K excites the phonons, and times 0.97 for the rest: the current favours the states that scatter least, and the bands change within kT of the Fermi level. The rise with temperature and the value at 77 K are by Ziman's formula, which at 77 K lay 10 to 80% above the full Boltzmann equation in our tests.", "The wire is a square one along a, the best of three directions at right angles, whose walls scatter every electron diffusely. Wires in other directions may differ: in our two tests on cubic metals, they gave up to 7% more in NiAl, and about twice as much in ReO₃.", "The mean free path isn't scaled to the converged plasma energy, and its convergence with the mesh for the Fermi surface wasn't checked. With an eighth of the points on the mesh for the Fermi surface, the resistivity comes out within 1%, and the wire's differs by under 1%. The full mesh's density of states is within 3% of the converged one. The phonons' own mesh wasn't refined. At q = (0.5, 0, 0.5) in the reciprocal axes of the cell that is given, where a distortion would double the primitive cell, the phonons are merely interpolated, so an instability there could be missed."]}, "run_times": {"this_property": ["PBEsol single point, 2 runs (5 atoms): 3 s (5×5×5 k-mesh) and 5 s (972 k-points) on 4 vCPUs.", "PBEsol relaxation (5 atoms, 400 k-points, 6 steps): 6 s on 4 vCPUs (AMD EPYC 9R45).", "PBEsol+SOC DFPT electron–phonon coupling with its ground state, Boltzmann resistivity and Eliashberg equations (5 atoms, 432 k-points, 16-point q-mesh, 8,192-point fine k- and q-mesh): 1.9 h on 60 vCPUs (Intel Xeon).", "Together these used 113 vCPU-hours."]}}